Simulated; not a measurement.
{"formula": "La3Pt3Ge", "space_group": "C2/m", "property": "electric field gradients and quadrupole couplings", "method": {"name": "r²SCAN", "program": "dft", "known_error": "These runs use's own PAW data, which differ from the ground state's."}, "notes": ["The gradients are for atoms at rest. Vzz is the tensor's principal value of largest size. A coupling is the size of eQVzz/h, for the isotope's tabulated quadrupole moment Q (Stone, IAEA, INDC(NDS)-0833, 2021). A site's number counts its element's sites in the structure's order.", "Spin–orbit coupling is left out, which can move the gradients at and beside Pt. In our tests it moved some heavy elements' by next to nothing, and Bi's in Bi₂Se₃ by over half.", "At La1, La2, La3 and Ge, a coarser mesh of k-points may change the gradient by up to a quarter, or by 0.04 × 10²¹ V/m² where it is small."], "caution": "Some of these results are doubtful; see the notes after them.", "structure": {"cell": {"a": 11.149, "b": 4.256, "c": 15.138, "beta": 110.68}, "sites": [["La", "4i", 0.0294, 0, 0.3868], ["La", "4i", 0.1019, 0, 0.9231], ["La", "4i", 0.2443, 0, 0.2295], ["Pt", "4i", 0.3612, 0, 0.4519], ["Pt", "4i", 0.3727, 0, 0.9229], ["Pt", "4i", 0.4734, 0, 0.7667], ["Ge", "4i", 0.26, 0, 0.6017]], "relaxed_in": "r²SCAN", "starting_structure": "a calculated one from the Alexandria database"}, "values": {"sites": {"La1": {"Vzz_1e21_V_per_m2": 11.4, "asymmetry": 0.55, "isotope": "139La", "quadrupole_coupling_size_MHz": 56.9, "highest_NQR_line_MHz": 11.8}, "La2": {"Vzz_1e21_V_per_m2": -6.45, "asymmetry": 0.49, "isotope": "139La", "quadrupole_coupling_size_MHz": 32.1, "highest_NQR_line_MHz": 6.71}, "La3": {"Vzz_1e21_V_per_m2": -6.29, "asymmetry": 0.44, "isotope": "139La", "quadrupole_coupling_size_MHz": 31.3, "highest_NQR_line_MHz": 6.58}, "Pt1": {"Vzz_1e21_V_per_m2": 24.6, "asymmetry": 0.23, "Vzz_axis": "at 86° to its shortest bond (to Ge)"}, "Pt2": {"Vzz_1e21_V_per_m2": 16.9, "asymmetry": 0.28, "Vzz_axis": "along b"}, "Pt3": {"Vzz_1e21_V_per_m2": 22.1, "asymmetry": 0.89, "Vzz_axis": "along b"}, "Ge": {"Vzz_1e21_V_per_m2": 9.79, "asymmetry": 0.29, "isotope": "73Ge", "quadrupole_coupling_size_MHz": 46.4, "highest_NQR_line_MHz": 7.68}}}, "ground_state": {"method": "r²SCAN", "program": "dft", "energy_above_hull_meV_per_atom": 86, "magnetic_order": "none"}, "notes_on_the_results": {"notes": ["By Löwdin's projections in the DFT code, Pt1's d orbitals hold 8.93 electrons, and dxy + dx²−y² − (dxz + dyz)/2 − dz² is −0.02, with z along the axis of Vzz; Pt2's d orbitals hold 9.02 electrons, and dxy + dx²−y² − (dxz + dyz)/2 − dz² is −0.01, with z along the axis of Vzz; Pt3's d orbitals hold 9.02 electrons, and dxy + dx²−y² − (dxz + dyz)/2 − dz² is −0.02, with z along the axis of Vzz. These counts move charge from anions to cations, so they compare only between sites with like neighbours, and to about 0.03 electron. A positive imbalance makes Vzz more positive, but uneven p orbitals, which aren't counted, often outweigh it.", "The gradient at Pt1, Pt2 and Pt3 is what is left of large parts that cancel.", "We haven't compared a gradient at Pt1, Pt2 and Pt3 with measurement, so the known error doesn't cover it.", "Where the asymmetry is near 1, Vzz's sign and axis say little."]}, "run_times": {"this_property": ["r²SCAN single point with electric field gradients (14 atoms, 720 k-points): 72 s on 16 vCPUs (Intel Xeon).", "r²SCAN single point with electric field gradients on a coarser k-mesh as a check (14 atoms, 288 k-points): 1.9 min on 4 vCPUs (Intel Xeon).", "r²SCAN single point (14 atoms, 288 k-points): 34 s on 16 vCPUs (Intel Xeon).", "Together these used 36 vCPU-minutes."]}}